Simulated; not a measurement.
{"material": "amorphous Sb₂₇Se₇₃", "nominal_atomic_percent": {"Sb": 27.0, "Se": 73.0}, "how_its_cells_were_made": "A learned potential (a NEP) made 4 melts of about 100 atoms. Molecular dynamics on the forces of r²SCAN+rVV10, by our DFT code at Γ and a low cutoff, cooled them from 1200 to 300 K at 14 K/ps, under 0.3 GPa. The same functional and build, without spin, then relaxed each glass's atoms and volume at 0 K. The load was chosen to bring six trial glasses near their measured densities when a learned potential cooled them. So fast a quench leaves more disorder than a real glass has, and keeps some of its melt's bonds. The composition may really crystallise or unmix.", "cells": 4, "density": {"method": "The volume that r²SCAN+rVV10 gave in our DFT code, after its own quench.", "known_error": "It wasn't checked against measurements of glasses with Sb or Te.", "g_per_cm3": 4.85}, "thermal_conductivity": {"method": "Calculated by the harmonic theory of Allen and Feldman, in r²SCAN+rVV10 without spin, by our plane-wave PAW DFT code. That relaxed each cell's atoms again at its volume, to 0.003 eV/Å, and found its force constants by perturbation theory, at 300 eV and Γ. They were interpolated to 4×4×4 wavevectors, with the long-ranged forces of the Born charges. A mode's diffusivity sums its couplings to the others by the heat flux, and we gave that sum's delta function a Gaussian's standard deviation of 0.31 to 0.34 meV, which is four spacings of the lower half of the modes. The modes have Bose–Einstein statistics, and the structure is frozen at every temperature. Anharmonicity, the long free paths of sound waves, any electrons' heat and a film's interfaces are left out.", "known_error": "It usually reads low, and it failed its check on changes. For about 35 chalcogenide glasses and films at room temperature, it gave a median of about 0.75 of the measured value, and 0.6 to 1.15 for eight in ten. Most bulk selenides read about 0.7, as did Ge₂Sb₂Te₅, the best-measured film, while one laboratory's films and two Te-rich glasses mostly read high. It followed the changes among bulk Ge–Ga–Se glasses, but among like tellurides it did worse than assuming none. Other temperatures are unchecked, and many such glasses soften or crystallise below 600 K. Those checks were on cells that learned potentials had cooled, and none has tested cells that DFT cooled.", "numerical_tests": "In tests on about ten chalcogenide cells, another k-point moved the value at 300 K by up to 4%, and the recommended 500 eV by about 1% at most. Leaving out the Born charges' forces lowered it by 2 to 6%. VASP's force constants, with our own sum, gave 7% more in one cell. Twice the atoms moved GeSe₂'s by −1 ± 3%.", "at_300_k_w_per_m_k": 0.144, "its_standard_error_over_the_cells": 0.002, "by_cell_at_300_k_w_per_m_k": {"1": 0.147, "2": 0.145, "3": 0.147, "4": 0.138}, "thermal_diffusivity_at_300_k_mm2_per_s": 0.112, "by_temperature_w_per_m_k": {"100 K": 0.132, "150 K": 0.139, "200 K": 0.142, "250 K": 0.144, "300 K": 0.144, "400 K": 0.145, "500 K": 0.146, "600 K": 0.146}}, "thermodynamics": {"method": "Our harmonic sums over the same r²SCAN+rVV10 modes of our DFT code, at constant volume.", "known_error": "They weren't checked against measurements. They leave out anharmonicity, expansion, the glass transition and the configurational entropy.", "heat_capacity_j_per_g_k": {"100 K": 0.208, "150 K": 0.239, "200 K": 0.254, "250 K": 0.261, "300 K": 0.265, "400 K": 0.27, "500 K": 0.272, "600 K": 0.273}, "vibrational_entropy_at_300_k_j_per_k_and_mole_of_atoms": 45.2, "zero_point_energy_mev_per_atom": 22.6}, "vibrations": {"method": "Our sums over the same harmonic r²SCAN+rVV10 modes and Allen–Feldman diffusivities of our DFT code, with the cells pooled. A participation ratio is 1 where all atoms share a mode's energy equally.", "known_error": "They weren't checked against measurements. In four cells of various glasses, VASP's wavenumbers agreed within about 5 cm⁻¹ (root mean square). So small a cell describes the lowest band poorly, and overstates a localised mode's participation ratio.", "columns": ["per cent of the modes", "their mean diffusivity in mm²/s", "per cent of the conductivity at 300 K", "their mean participation ratio at Γ", "per cent of the infrared intensity at Γ, by the Born charges of every cell"], "by_wavenumber_per_cm": {"0 to 20": [3.6, 0.405, 13.5, 0.43, 0.3], "20 to 40": [10.8, 0.259, 25.9, 0.52, 1.8], "40 to 60": [12.8, 0.181, 21.4, 0.5, 3.5], "60 to 80": [12.6, 0.128, 14.9, 0.46, 4.8], "80 to 100": [10.6, 0.092, 8.8, 0.38, 6.7], "100 to 120": [8.6, 0.059, 4.5, 0.27, 7.1], "120 to 140": [3.4, 0.034, 1.0, 0.14, 5.1], "140 to 160": [1.5, 0.02, 0.3, 0.05, 7.2], "160 to 180": [4.2, 0.035, 1.3, 0.12, 17.2], "180 to 200": [8.5, 0.051, 3.7, 0.2, 25.1], "200 to 220": [10.0, 0.041, 3.5, 0.22, 13.0], "220 to 240": [6.4, 0.018, 1.0, 0.11, 5.7], "240 to 260": [4.7, 0.005, 0.2, 0.05, 2.0], "260 to 280": [2.2, 0.001, 0.0, 0.03, 0.5]}}, "dielectric_response": {"method": "Perturbation theory in r²SCAN+rVV10 by our DFT code, on one shifted k-point, with the ions' part from the harmonic modes at Γ. One soft mode can dominate that part in a cell, so these are medians over every cell.", "known_error": "These weren't checked against measurements, and defect levels in a quenched cell's gap can inflate them. In 99 chalcogenide cells the electronic constant was a median 6% above that of a method in VASP, and the static one 9%. In cells 1, 3 and 4, the program warned that the k-points may be too few for this response.", "electronic_dielectric_constant": 9.35, "static_dielectric_constant": 17.0, "mean_born_charges_e": {"Sb": 2.8, "Se": -1.05}}, "run_times": ["r²SCAN+rVV10 dynamics in our DFT code, for one of a quench's four stages, 16 runs (97 to 103 atoms): 2,332 to 11,401 s each on 16 vCPUs (AMD EPYC, Intel Xeon).", "r²SCAN+rVV10 relaxation in our DFT code, 4 runs (97 to 103 atoms): 112 to 478 s each on 8 vCPUs (AMD EPYC, Intel Xeon).", "r²SCAN+rVV10 relaxation, perturbation theory with a field and Allen–Feldman sums in our DFT code, 4 runs (97 to 103 atoms): 1,382 to 6,236 s each on 16 vCPUs (Intel Xeon)."]}